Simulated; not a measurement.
{"formula": "TaNi3", "space_group": "Pmmn", "property": "lattice thermal conductivity", "of": {"temperature_K": 300}, "method": {"name": "the phonons' Boltzmann equation with three-phonon, four-phonon and isotope scattering but none by electrons, and wave-like tunnelling between branches, on forces from r²SCAN", "program": "The DFT code, phono3py 4.13 and FourPhonon 1.3, with our own scripts for the force constants", "known_error": "In our test on six metals, against the lattice's part in published calculations that have the electrons' scattering, three came within 15% and three were about 2 to 4 times too high, and four carbides and nitrides that we checked for their high values were 4 to 9 times too high."}, "notes": ["The conductivity is a mean over directions, for the perfect lattice as it is at 0 K, whether or not that survives to this temperature.", "The force constants were fitted to the forces in 140 randomly displaced supercells, without the long-range forces of Born charges, which need a gap.", "In r²SCAN the crystal has no gap, or one of under 0.1 eV. Heat that electrons carry, which is most of a good metal's, is left out, and so is their scattering of phonons. In our test, InAs, InSb and black phosphorus, whose calculated gaps are under 0.1 eV, came within 13% of their measured conductivities. Cu, TiC and θ-TaN came within 15% of the lattice's part in published calculations that have that scattering, but W was 4 times as high. Al was about 2 to 3.5 times as high as published even without it. TiN, HfN, TaC and NbC, which were checked for their high values, were 4 to 9 times as high as published lattice parts.", "The strongest bonds set the cubic forces' share, which says little of a loosely held atom.", "The carriers' medians are weighted by the heat that each mode carries, and that of the free path needn't be the product of the other two. These medians follow whichever modes still carry the heat, so more scattering can raise them.", "Branches are counted from the lowest at each wavevector.", "The phonons' mesh has 1,573 wavevectors, and a listed mode's share of the heat is that of all its equivalent wavevectors together. The modes nearest Γ also stand for the longer waves that the mesh misses, so their shares, and those of the lowest frequencies, depend on the mesh.", "Tunnelling between branches is in the conductivity, and is left out of the shares of the heat and of the medians. Tunnelling isn't calculated again for any figure in grains, with one isotope or without four-phonon scattering.", "The grains' walls are taken to scatter every phonon.", "The heat capacity and the diffusivity too are the vibrations' alone.", "The supercells' electrons are smeared by 0.2 eV, which weakens any anomaly that comes from the Fermi surface.", "Wavevectors q are in the reciprocal axes of the conventional cell.", "The values leave out spin–orbit coupling."], "values": {"conductivity_W_per_m_K": 9.4, "conductivity_by_axis_W_per_m_K": {"a": 9.4, "b": 11, "c": 7.8}, "isotopically_pure_conductivity_W_per_m_K": 9.8, "conductivity_in_100_nm_grains_W_per_m_K": 6.8, "lattice_thermal_diffusivity_mm2_per_s": 2.9, "isochoric_heat_capacity_MJ_per_m3_K": 3.21, "heat_carriers": {"median_free_path_nm": 21, "median_speed_km_per_s": 2.4, "median_lifetime_ps": 8.7, "percent_of_heat_capacity_that_carries_half_the_heat": 2.2}, "frequency_below_which_heat_is_carried_cm-1": {"50%": 85, "90%": 198}, "percent_of_heat_by_frequency_cm-1": {"0 to 50": 29, "50 to 75": 14, "75 to 100": 17, "100 to 125": 14, "125 to 150": 7, "150 to 175": 4, "175 to 200": 6, "200 to 225": 6, "over 225": 3}, "percent_of_heat_by_branch": {"1": 19, "2": 20, "3": 27, "4": 4, "5": 7, "6": 4, "7 to 24": 19}, "modes_that_carry_the_most_heat": [{"branch": 3, "at": "q = (0, 1/11, 0)", "equivalent_wavevectors": 2, "frequency_cm-1": 34, "speed_km_per_s": 5.6, "lifetime_ps": 62, "percent_of_heat": 2.0}, {"branch": 3, "at": "q = (1/13, 1/11, 0)", "equivalent_wavevectors": 4, "frequency_cm-1": 44, "speed_km_per_s": 5.1, "lifetime_ps": 43, "percent_of_heat": 2.0}, {"branch": 3, "at": "q = (1/13, 1/11, 1/11)", "equivalent_wavevectors": 8, "frequency_cm-1": 57, "speed_km_per_s": 5.0, "lifetime_ps": 24, "percent_of_heat": 2.0}, {"branch": 3, "at": "q = (0, 1/11, 1/11)", "equivalent_wavevectors": 4, "frequency_cm-1": 49, "speed_km_per_s": 5.2, "lifetime_ps": 36, "percent_of_heat": 1.9}, {"branch": 3, "at": "q = (0, 0, 1/11)", "equivalent_wavevectors": 2, "frequency_cm-1": 37, "speed_km_per_s": 5.5, "lifetime_ps": 50, "percent_of_heat": 1.8}, {"branch": 3, "at": "q = (1/13, 0, 0)", "equivalent_wavevectors": 2, "frequency_cm-1": 35, "speed_km_per_s": 5.6, "lifetime_ps": 48, "percent_of_heat": 1.6}, {"branch": 3, "at": "q = (1/13, 0, 1/11)", "equivalent_wavevectors": 4, "frequency_cm-1": 49, "speed_km_per_s": 5.2, "lifetime_ps": 31, "percent_of_heat": 1.6}, {"branch": 2, "at": "q = (1/13, 1/11, 1/11)", "equivalent_wavevectors": 8, "frequency_cm-1": 32, "speed_km_per_s": 3.0, "lifetime_ps": 29, "percent_of_heat": 0.9}], "heat_capacity_weighted_anharmonic_linewidth_percent_of_frequency": 0.75, "cubic_forces_at_classical_thermal_displacements_percent_of_harmonic": 14, "four_phonon_percent_of_heat_carrying_phonons_scattering": 4, "tunnelling_percent_of_conductivity": 2}, "structure": {"origin_choice": 2, "cell": {"a": 4.206, "b": 5.06, "c": 4.506}, "sites": [["Ta", "2a", 0.25, 0.25, 0.1506], ["Ni", "2b", 0.25, 0.75, 0.1817], ["Ni", "4e", 0.25, 0.0006, 0.6582]], "relaxed_in": "r²SCAN", "starting_structure": "a measured one from the Crystallography Open Database"}, "ground_state": {"method": "r²SCAN", "program": "dft", "energy_above_hull_meV_per_atom": 0, "magnetic_order": "none"}, "notes_on_the_results": {"notes": ["The conductivity would be 5% higher without four-phonon scattering, and 1% lower in the relaxation-time approximation.", "Our own correction for the longest sound waves, which phono3py's mesh samples poorly, gives 8% of the conductivity.", "A separate calculation of its harmonic spectrum, by frozen waves, found no imaginary mode at its own wavevectors."]}, "run_times": {"this_property": ["Drawing of randomly displaced supercells: 1 s on 4 vCPUs (Intel Xeon).", "r²SCAN single point, 144 runs: from 11 s (24 atoms, 48 k-points) to 1.9 min (40 atoms, 60 k-points) on 16 vCPUs, summing to 67 min.", "phono3py and FourPhonon, phonon Boltzmann transport with three-phonon scattering and randomly sampled four-phonon processes, after a fit of force constants to given forces (8 atoms, 1,573 three-phonon q-points): 5.2 min on 16 vCPUs (AMD EPYC).", "Together these used 19 vCPU-hours."]}}